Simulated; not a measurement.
{"formula": "V(PO4)(OH)", "space_group": "P-1", "property": "band gap", "method": {"name": "HSE06, without phonons or spin–orbit coupling", "program": "dft", "known_error": "In our tests on seven magnetic oxides of Ti or V, HSE06's gap was 0.9 to 2.2 eV wider than the measured one."}, "notes": ["The least direct gap is taken within one spin.", "HSE06's band edges were sought on its k-mesh, at points where the ground state's bands lie at or near their edges, and where its own levels pointed to a narrower gap. So a place that symmetry doesn't fix is usually taken from those bands, and is only rough.", "Excitations within a partly filled d shell can absorb light far below this gap.", "Coordinates of k are in the reciprocal axes of the conventional cell.", "The remaining notes are on the crystal's structure and ground state.", "r²SCAN+U can choose the wrong magnetic order, or give one to a crystal that really has none.", "A U can give moments to a compound with one d electron that really has none, as it does the metal SrVO₃, and VO₂, whose ions really pair."], "values": {"band_gap_eV": 2.63, "gap_type": "indirect", "valence_top_at": "zone-boundary point k = (0, 0, 0.5)", "conduction_bottom_at": "zone-boundary point k = (0.5, 0, 0)", "least_direct_gap_eV": 2.77, "least_direct_gap_at": "near k = (0.13, 0.02, 0.14)", "sizes_of_the_largest_moments_within_atomic_spheres_μB": {"V": 0.81}}, "structure": {"cell": {"a": 5.151, "b": 5.174, "c": 7.226, "alpha": 106.11, "beta": 108.19, "gamma": 99.36}, "sites": [["V", "1a", 0, 0, 0], ["V", "1b", 0, 0, 0.5], ["H", "2i", 0.3289, 0.9606, 0.3142], ["P", "2i", 0.3271, 0.6637, 0.7665], ["O", "2i", 0.1195, 0.6935, 0.8794], ["O", "2i", 0.1251, 0.9436, 0.2673], ["O", "2i", 0.2568, 0.3569, 0.6288], ["O", "2i", 0.2991, 0.8467, 0.6288], ["O", "2i", 0.3687, 0.2464, 0.0758]], "relaxed_in": "r²SCAN+U (U = 1 eV on V)", "starting_structure": "a calculated one from the Materials Project"}, "ground_state": {"method": "r²SCAN+U", "program": "dft", "energy_above_hull_meV_per_atom": 11, "band_gap_eV": 1.1, "magnetic_order": "ferromagnetic"}, "notes_on_the_results": {"notes": ["Both edges belong to the majority spin.", "The remaining notes are on the crystal's structure and ground state.", "The crystal lies 11 meV per atom above another structure of this formula, one from OQMD in space group P-1 too but with its atoms arranged differently."]}, "run_times": {"this_property": ["HSE06 single point with band energies (16 atoms, 48 k-points, bands at 7 k-points, spin-polarised): 34 s on 16 vCPUs (Intel Xeon 6975P-C)."]}}